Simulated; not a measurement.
{"formula": "Ca2LaSbO6", "space_group": "Pc", "property": "Raman spectrum", "method": {"name": "harmonic modes at Γ, from force constants, Born charges and Raman tensors by perturbation theory in r²SCAN, with Placzek's formula for a powder's areas at 532 nm and 300 K, off resonance", "program": "The DFT code, with our own scripts for the modes, their symmetries and their areas", "known_error": "In our tests on 40 insulators, half of 110 measured Raman lines were met within 1.4%, and nine in ten within 7%; the line of largest area was the one that is measured strongest in 8 of 10 crystals (whose spectra we took from memory), and no efficiency was set against a measured one."}, "notes": ["Strongest means of largest area. Widths aren't calculated, and a narrow line may stand taller.", "Only a few kinds of bond are examined in naming a mode's motion, so it may also stretch others.", "Stability away from Γ wasn't calculated.", "The values leave out spin–orbit coupling.", "The remaining notes are on the crystal's structure and ground state.", "The gap in r²SCAN is typically 20 to 30% too narrow, by our tests."], "values": {"lines_allowed_by_symmetry": 57, "strongest_line_cm-1": 683, "strongest_line_percent_of_area": 28, "strongest_line_efficiency_1e-9_per_cm_per_sr": 91, "total_efficiency_1e-9_per_cm_per_sr": 330, "lines": [{"frequency_cm-1": 87, "symmetry": "A″", "area_percent_of_strongest": "<1", "kinetic_energy_and_motion": "La 44%, Sb 27%, O 22%"}, {"frequency_cm-1": 93, "symmetry": "A′", "area_percent_of_strongest": 3, "kinetic_energy_and_motion": "La 33%, O 30%, Ca 19%"}, {"frequency_cm-1": 105, "symmetry": "A″", "area_percent_of_strongest": "<1", "kinetic_energy_and_motion": "La 81%"}, {"frequency_cm-1": 112, "symmetry": "A′", "area_percent_of_strongest": 4, "kinetic_energy_and_motion": "La 52%, O 27%, Ca 17%"}, {"frequency_cm-1": 123, "symmetry": "A′", "area_percent_of_strongest": 4, "kinetic_energy_and_motion": "La 35%, O 34%, Ca 18%"}, {"frequency_cm-1": 131, "symmetry": "A′", "area_percent_of_strongest": 13, "kinetic_energy_and_motion": "O 44%, La 31%, Ca 19%"}, {"frequency_cm-1": 133, "symmetry": "A″", "area_percent_of_strongest": 6, "kinetic_energy_and_motion": "O 57%, Ca 31%"}, {"frequency_cm-1": 140, "symmetry": "A″", "area_percent_of_strongest": 1, "kinetic_energy_and_motion": "La 33%, Sb 27%, Ca 21%"}, {"frequency_cm-1": 155, "symmetry": "A′", "area_percent_of_strongest": 2, "kinetic_energy_and_motion": "Sb 34%, Ca 26%, La 21%"}, {"frequency_cm-1": 160, "symmetry": "A″", "area_percent_of_strongest": 4, "kinetic_energy_and_motion": "La 39%, Sb 34%, O 20%"}, {"frequency_cm-1": 162, "symmetry": "A′", "area_percent_of_strongest": 3, "kinetic_energy_and_motion": "O 35%, La 33%, Sb 19%"}, {"frequency_cm-1": 163, "symmetry": "A″", "area_percent_of_strongest": 3, "kinetic_energy_and_motion": "Sb 41%, Ca 21%, La 20%"}, {"frequency_cm-1": 172, "symmetry": "A′", "area_percent_of_strongest": 3, "kinetic_energy_and_motion": "Ca 89%"}, {"frequency_cm-1": 174, "symmetry": "A″", "area_percent_of_strongest": 3, "kinetic_energy_and_motion": "Ca 73%"}, {"frequency_cm-1": 190, "symmetry": "A″", "area_percent_of_strongest": 17, "kinetic_energy_and_motion": "O 55%, Ca 36%"}, {"frequency_cm-1": 204, "symmetry": "A″", "area_percent_of_strongest": 7, "kinetic_energy_and_motion": "Ca 57%, O 35%"}, {"frequency_cm-1": 225, "symmetry": "A″", "area_percent_of_strongest": 3, "kinetic_energy_and_motion": "Ca 67%, O 27%"}, {"frequency_cm-1": 229, "symmetry": "A′", "area_percent_of_strongest": 10, "kinetic_energy_and_motion": "O 49%, Ca 42%"}, {"frequency_cm-1": 231, "symmetry": "A′", "area_percent_of_strongest": 11, "kinetic_energy_and_motion": "O 61%, Ca 32%; turns SbO₆ groups"}, {"frequency_cm-1": 234, "symmetry": "A″", "area_percent_of_strongest": 5, "kinetic_energy_and_motion": "O 78%; bends SbO₆ groups"}, {"frequency_cm-1": 239, "symmetry": "A″", "area_percent_of_strongest": 5, "kinetic_energy_and_motion": "O 64%, Ca 32%; turns SbO₆ groups"}, {"frequency_cm-1": 250, "symmetry": "A′", "area_percent_of_strongest": 1, "kinetic_energy_and_motion": "Ca 77%, O 15%"}, {"frequency_cm-1": 267, "symmetry": "A′", "area_percent_of_strongest": 2, "kinetic_energy_and_motion": "Ca 59%, O 36%"}, {"frequency_cm-1": 273, "symmetry": "A″", "area_percent_of_strongest": 4, "kinetic_energy_and_motion": "O 65%, Ca 27%"}, {"frequency_cm-1": 275, "symmetry": "A′", "area_percent_of_strongest": 1, "kinetic_energy_and_motion": "Ca 46%, O 40%"}, {"frequency_cm-1": 276, "symmetry": "A″", "area_percent_of_strongest": 2, "kinetic_energy_and_motion": "O 74%, Ca 20%"}, {"frequency_cm-1": 288, "symmetry": "A′", "area_percent_of_strongest": 4, "kinetic_energy_and_motion": "O 79%; turns SbO₆ groups"}, {"frequency_cm-1": 290, "symmetry": "A″", "area_percent_of_strongest": 1, "kinetic_energy_and_motion": "Ca 65%, O 30%"}, {"frequency_cm-1": 297, "symmetry": "A′", "area_percent_of_strongest": 2, "kinetic_energy_and_motion": "O 58%, Ca 28%"}, {"frequency_cm-1": 305, "symmetry": "A″", "area_percent_of_strongest": 2, "kinetic_energy_and_motion": "O 45%, Ca 44%"}, {"frequency_cm-1": 306, "symmetry": "A′", "area_percent_of_strongest": 1, "kinetic_energy_and_motion": "O 69%, Sb 19%; bends SbO₆ groups"}, {"frequency_cm-1": 326, "symmetry": "A″", "area_percent_of_strongest": 3, "kinetic_energy_and_motion": "O 59%, Ca 21%, Sb 19%; bends SbO₆ groups"}, {"frequency_cm-1": 352, "symmetry": "A′", "area_percent_of_strongest": 6, "kinetic_energy_and_motion": "O 54%, Ca 29%, Sb 16%; bends SbO₆ groups"}, {"frequency_cm-1": 353, "symmetry": "A″", "area_percent_of_strongest": 3, "kinetic_energy_and_motion": "O 74%, Sb 23%; bends SbO₆ groups"}, {"frequency_cm-1": 361, "symmetry": "A′", "area_percent_of_strongest": 8, "kinetic_energy_and_motion": "O 78%; bends SbO₆ groups"}, {"frequency_cm-1": 371, "symmetry": "A′", "area_percent_of_strongest": 4, "kinetic_energy_and_motion": "O 86%; bends SbO₆ groups"}, {"frequency_cm-1": 378, "symmetry": "A′", "area_percent_of_strongest": 2, "kinetic_energy_and_motion": "O 75%, Sb 18%; bends SbO₆ groups"}, {"frequency_cm-1": 385, "symmetry": "A″", "area_percent_of_strongest": 6, "kinetic_energy_and_motion": "O 94%; bends SbO₆ groups"}, {"frequency_cm-1": 403, "symmetry": "A″", "area_percent_of_strongest": 2, "kinetic_energy_and_motion": "O 70%, Sb 18%; bends SbO₆ groups"}, {"frequency_cm-1": 412, "symmetry": "A′", "area_percent_of_strongest": 25, "kinetic_energy_and_motion": "O 99%; bends SbO₆ groups"}, {"frequency_cm-1": 422, "symmetry": "A′", "area_percent_of_strongest": 18, "kinetic_energy_and_motion": "O 98%; bends SbO₆ groups"}, {"frequency_cm-1": 424, "symmetry": "A″", "area_percent_of_strongest": 18, "kinetic_energy_and_motion": "O 95%; bends SbO₆ groups"}, {"frequency_cm-1": 443, "symmetry": "A′", "area_percent_of_strongest": 14, "kinetic_energy_and_motion": "O 86%; bends SbO₆ groups"}, {"frequency_cm-1": 460, "symmetry": "A″", "area_percent_of_strongest": "<1", "kinetic_energy_and_motion": "O 93%; bends SbO₆ groups"}, {"frequency_cm-1": 489, "symmetry": "A″", "area_percent_of_strongest": 2, "kinetic_energy_and_motion": "O 90%; bends SbO₆ groups"}, {"frequency_cm-1": 519, "symmetry": "A′", "area_percent_of_strongest": 3, "kinetic_energy_and_motion": "O 100%; stretches Sb–O antisymmetrically"}, {"frequency_cm-1": 539, "symmetry": "A′", "area_percent_of_strongest": 1, "kinetic_energy_and_motion": "O 100%; stretches Sb–O antisymmetrically"}, {"frequency_cm-1": 544, "symmetry": "A″", "area_percent_of_strongest": "<1", "kinetic_energy_and_motion": "O 99%; stretches Sb–O antisymmetrically"}, {"frequency_cm-1": 573, "symmetry": "A′", "area_percent_of_strongest": 1, "kinetic_energy_and_motion": "O 93%; stretches Sb–O antisymmetrically"}, {"frequency_cm-1": 577, "symmetry": "A″", "area_percent_of_strongest": "<1", "kinetic_energy_and_motion": "O 91%; stretches Sb–O antisymmetrically"}, {"frequency_cm-1": 584, "symmetry": "A′", "area_percent_of_strongest": 3, "kinetic_energy_and_motion": "O 93%; stretches Sb–O antisymmetrically"}, {"frequency_cm-1": 584, "symmetry": "A″", "area_percent_of_strongest": 1, "kinetic_energy_and_motion": "O 91%; stretches Sb–O antisymmetrically"}, {"frequency_cm-1": 612, "symmetry": "A″", "area_percent_of_strongest": "<1", "kinetic_energy_and_motion": "O 96%; stretches Sb–O antisymmetrically"}, {"frequency_cm-1": 616, "symmetry": "A′", "area_percent_of_strongest": "<1", "kinetic_energy_and_motion": "O 92%; stretches Sb–O antisymmetrically"}, {"frequency_cm-1": 620, "symmetry": "A″", "area_percent_of_strongest": "<1", "kinetic_energy_and_motion": "O 92%; stretches Sb–O antisymmetrically"}, {"frequency_cm-1": 683, "symmetry": "A′", "area_percent_of_strongest": 100, "kinetic_energy_and_motion": "O 100%; stretches Sb–O symmetrically"}, {"frequency_cm-1": 684, "symmetry": "A″", "area_percent_of_strongest": 9, "kinetic_energy_and_motion": "O 100%; stretches Sb–O symmetrically"}], "optical_modes_by_where_symmetry_allows_them": {"Raman and infrared": "28A′ + 29A″"}, "mean_electronic_permittivity": 3.8}, "structure": {"cell": {"a": 5.67, "b": 5.891, "c": 9.947, "beta": 124.74}, "sites": [["Ca", "2a", 0, 0.1965, 0], ["Ca", "2a", 0.2312, 0.2475, 0.7476], ["La", "2a", 0.4639, 0.3012, 0.4945], ["Sb", "2a", 0.7293, 0.249, 0.2456], ["O", "2a", 0.0651, 0.0664, 0.2983], ["O", "2a", 0.3927, 0.4312, 0.1938], ["O", "2a", 0.4859, 0.0288, 0.6801], ["O", "2a", 0.6156, 0.2963, 0.0171], ["O", "2a", 0.8511, 0.1983, 0.4758], ["O", "2a", 0.9708, 0.4693, 0.8123]], "relaxed_in": "r²SCAN", "starting_structure": "a calculated one from the Alexandria database"}, "ground_state": {"method": "r²SCAN", "program": "dft", "energy_above_hull_meV_per_atom": 0, "magnetic_order": "none"}, "notes_on_the_results": {"notes": ["In the vibration at 683 cm⁻¹, with the largest move of an atom taken as 0.1 Å, the first-order changes of length include +0.07 to +0.10 Å for Sb–O (1.98 to 2.01 Å long, and changing most at 1.98), −0.09 to 0.00 Å for Ca–O (2.26 to 2.63 Å long, and changing most at 2.26) and −0.05 to 0.00 Å for La–O (2.39 to 2.74 Å long, and changing most at 2.39).", "For the three strongest lines, the sites with at least 15% of the kinetic energy are: O1 (25%), O3 (18%) and O2 (18%) in the A′ line at 683 cm⁻¹; O5 (28%), O3 (20%) and O6 (16%) in the A′ line at 412 cm⁻¹; O2 (30%), O1 (23%) and O3 (17%) in the A′ line at 422 cm⁻¹. An element's sites are numbered in the structure's order.", "Polar modes are given at their transverse frequencies, with only the Raman area that is scattered within about 15 cm⁻¹ of those. Their longitudinal and oblique waves scatter at other frequencies, up to 698 cm⁻¹, and are left out of the lines, the total and the shares."]}, "run_times": {"this_property": ["r²SCAN DFPT Γ-point phonons, permittivity and Born charges with their ground state (20 atoms, 36 k-points, further k-points of its own for the field's response): 41 s on 16 vCPUs (AMD EPYC).", "r²SCAN DFPT Raman tensors and χ⁽²⁾ with their ground state (20 atoms, 18 k-points, 32-point k-mesh for the density and further k-points of its own for the field's response): 57 s on 16 vCPUs (AMD EPYC).", "Together these used 26 vCPU-minutes."]}}